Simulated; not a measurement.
{"film": "amorphous InGaZnO₄", "defect": "an oxygen vacancy", "method": "Plane-wave PAW DFT in VASP 6.6.1, with the potentials In_d, Ga_d_GW, Zn, O and H, at 450 eV, in a periodic amorphous cell of about 72 metal atoms, made self-consistent at the one k-point (¼, ¼, ¼). Each run begins with a rough one in PBEsol, which in a charged cell gives a BRMIX warning, as it starts from neutral atoms. Every run is a single point at a structure that r²SCAN relaxed in our DFT code, in a cell that a learned potential had quenched. A defect's structure is a minimum from a search about one site. It needn't be the lowest there, nor its charge the stable one. The cell has one defect for about 100 O, and a uniform background cancels any charge. Its O are matched to the perfect film's by the least movement, which also names any vacant site, and a distance from the defect is from the nearest of that site and its H. The O K edge is the absorption of X-rays by one O's 1s electron, in the dipole approximation, as the mean of three polarisations. The cell is made self-consistent, without spin, with a whole 1s electron or half of one taken from that O and from the cell, in the meta-GGA r²SCAN or LAK. With that density held, the empty levels are found at four special k-points. A line's energy is its level, plus the cost in total energy of the whole hole in the same functional, plus one constant for each method, which puts crystalline ZnO's highest peak at 537.6 eV, the median of seven published spectra, which span 1.1 eV. Lines are Gaussians, 1 eV wide at half height, and there are no vibrations or excitations of a second electron. Everything is for 528 to 548 eV. The edge is where the cross-section first reaches 0.25 Mb, the mean energy is weighted by it, and a peak is a maximum that stands out by 3% of the highest. An initial-state shift is the depth of r²SCAN's 1s level with no hole, less the mean in the perfect cell. For that, the levels of the half of the atoms that lie furthest from the defect are aligned with the perfect cell's. The O is the hydroxyl's, or at a vacancy the one within 4 Å whose level the vacancy changes most, up or down. It's compared with the O at the same site of the perfect film. A film's spectrum would be the mean over all its O. The initial-state shifts aren't corrected for the charged defect's periodic images or background. In, Ga and Zn count as bonded to O within 2.65, 2.35 and 2.5 Å, and to H within 2.45, 2.2 and 2.25, and H to O within 1.3.", "film's_making": "The film is modelled by 8 cubic, periodic and stoichiometric cells of 168 atoms, with no surface and no hydrogen of their own. A learned potential cooled each from a melt, at 10 K/ps from 1,900 to 700 K, at no pressure. r²SCAN relaxed the cells to zero pressure, though a cube keeps a shear stress of about 1 GPa, and aged them: it put a vacancy (neutral, and +2) or a proton at each O, or a hydride beside each metal atom, relaxed, undid that and relaxed again, and kept any form that was over 0.04 eV lower with no O–O or metal–metal bond. A wider search can still find lower ones. A sputtered or ALD film isn't made so, and its structure may differ.", "known_errors": "At three sites in r²SCAN with a whole hole, a 3×3×3 mesh in place of the four k-points changed the cross-section by 1% on average, and moved the edge and peaks by at most 0.1 eV, though a faint peak can come or go. No larger cell was tried, and no second code has repeated a spectrum.", "lab_check": "Six measured peaks of crystalline β-Ga₂O₃, In₂O₃ and Mg(OH)₂ were compared with our nearest ones. On the scale that we had fixed beforehand, from the highest peaks of ZnO and MgO, r²SCAN's with a whole hole were 1.0 eV off on average, or 30% of the peaks' spacing, which misses our bar of 15%. That matched different peaks of MgO, so after seeing the spectra we set the scale here on ZnO alone. On it the miss is 0.5 eV (15%) with a whole hole in either functional, which is no fresh test. Half a hole does as well on the oxides, but gives no separate first peak in the hydroxide. The heights weren't checked, and we found no measured spectrum of a film like these or of a defect.", "series": "O K edges: oxygen vacancies in amorphous InGaZnO₄", "cell": {"name": "cell 7, site 117", "atoms_with_no_defect": "In24 Ga24 Zn24 O96", "side_Å": 12.85, "film's_density_g/cm³": 5.84}, "charge": "+2", "metals_about_the_vacant_site_in_the_perfect_film": "InGaZn", "atoms_within_4_Å_of_the_defect_or_described_below,_by_their_numbers_in_this_cell,_xyz_in_Å": "the vacant site: 0.00 0.00 0.00; O 133: 0.27 1.00 -1.29; In 2: -0.93 1.40 0.25; Zn 68: 1.82 -0.19 -0.96; O 154: 1.13 -2.00 -1.03; O 103: -1.77 0.70 2.09; O 88: 0.78 1.12 2.49; Zn 69: -0.59 -2.52 -1.51; O 79: 0.46 -1.77 2.48; Ga 42: -0.45 -0.22 3.06; O 82: 3.08 0.68 0.24; O 96: -2.96 1.19 -0.32; O 89: -1.67 -1.30 -2.59; Ga 37: 2.51 1.42 1.81; Zn 63: 1.06 2.33 -2.46; O 87: -1.18 3.38 0.78; O 155: 2.39 -0.07 -2.81; Ga 44: -0.31 -3.35 1.67; In 6: -3.38 -0.54 -1.57", "about_this_form": ["The film doesn't go back once this defect is undone, so its changes include a lasting rearrangement."], "O": "atom 154", "is": "the most changed O within 4 Å", "neighbours_(and_how_many_O_each_metal_has)": "Ga at 1.80 Å (4 O), Zn at 1.86 Å (4 O), Zn at 1.94 Å (4 O)", "from_the_defect_Å": 2.52, "in_the_perfect_film": "Ga at 1.84 Å (4 O), Zn at 1.93 Å (4 O), Zn at 2.05 Å (4 O), Zn at 2.27 Å (6 O)", "moved_from_there_Å": 0.54, "initial-state_shift_in_r²SCAN_eV": -0.14, "of_which_the_change_from_the_perfect_film_eV": -0.41, "absorption_in_the_perfect_film": {"cross-section_in_Mb_at_every_0.5_eV_from_528_eV": {"r²SCAN, whole hole": "0.00 0.00 0.00 0.00 0.00 0.01 0.03 0.08 0.16 0.26 0.45 0.69 0.90 1.19 1.41 1.27 0.94 0.83 0.90 0.79 0.61 0.58 0.52 0.41 0.39 0.45 0.55 0.57 0.52 0.49 0.46 0.43 0.40 0.36 0.36 0.37 0.38 0.39 0.39 0.36 0.34", "r²SCAN, half a hole": "0.00 0.00 0.00 0.00 0.00 0.02 0.05 0.10 0.16 0.26 0.42 0.54 0.72 1.05 1.38 1.35 1.15 1.12 1.13 1.02 0.89 0.76 0.61 0.53 0.53 0.62 0.70 0.68 0.66 0.62 0.58 0.52 0.46 0.45 0.47 0.46 0.46 0.47 0.44 0.41 0.41", "LAK, whole hole": "0.00 0.00 0.00 0.00 0.00 0.01 0.04 0.10 0.17 0.28 0.48 0.71 0.93 1.21 1.36 1.17 0.86 0.79 0.87 0.74 0.58 0.56 0.51 0.39 0.37 0.43 0.52 0.54 0.50 0.48 0.45 0.41 0.38 0.36 0.36 0.36 0.37 0.39 0.39 0.36 0.34"}, "peaks_in_eV_(and_Mb)": {"r²SCAN, whole hole": "535.0 (1.42), 537.0 (0.90), 541.3 (0.58)", "r²SCAN, half a hole": "535.2 (1.42), 541.1 (0.70)", "LAK, whole hole": "535.0 (1.36), 537.0 (0.87), 541.3 (0.54)"}, "edge_eV": {"r²SCAN, whole hole": 532.45, "r²SCAN, half a hole": 532.45, "LAK, whole hole": 532.38}, "mean_energy_eV": {"r²SCAN, whole hole": 538.69, "r²SCAN, half a hole": 539.02, "LAK, whole hole": 538.64}}, "absorption_with_the_defect": {"cross-section_in_Mb_at_every_0.5_eV_from_528_eV": {"r²SCAN, whole hole": "0.00 0.00 0.00 0.00 0.00 0.01 0.03 0.09 0.20 0.30 0.41 0.60 0.74 0.90 1.10 1.09 1.02 1.16 1.10 0.79 0.63 0.58 0.50 0.43 0.39 0.39 0.41 0.46 0.50 0.49 0.48 0.47 0.42 0.39 0.35 0.33 0.34 0.37 0.36 0.33 0.33", "r²SCAN, half a hole": "0.00 0.00 0.00 0.00 0.01 0.03 0.07 0.14 0.19 0.24 0.36 0.50 0.60 0.76 0.91 0.92 1.09 1.46 1.41 1.09 0.90 0.78 0.65 0.56 0.53 0.50 0.53 0.60 0.63 0.63 0.62 0.55 0.51 0.46 0.42 0.41 0.42 0.42 0.38 0.36 0.39", "LAK, whole hole": "0.00 0.00 0.00 0.00 0.00 0.01 0.04 0.11 0.23 0.33 0.45 0.62 0.76 0.93 1.12 1.03 0.94 1.10 1.04 0.75 0.61 0.56 0.48 0.41 0.36 0.36 0.37 0.43 0.48 0.47 0.46 0.45 0.42 0.38 0.34 0.33 0.34 0.37 0.36 0.33 0.34"}, "peaks_in_eV_(and_Mb)": {"r²SCAN, whole hole": "535.2 (1.13), 536.7 (1.18), 542.1 (0.50), 546.6 (0.37)", "r²SCAN, half a hole": "536.7 (1.51), 542.6 (0.63)", "LAK, whole hole": "535.1 (1.13), 536.7 (1.12), 542.1 (0.48), 546.6 (0.37)"}, "edge_eV": {"r²SCAN, whole hole": 532.25, "r²SCAN, half a hole": 532.55, "LAK, whole hole": 532.09}, "mean_energy_eV": {"r²SCAN, whole hole": 538.74, "r²SCAN, half a hole": 539.09, "LAK, whole hole": 538.67}}, "change_from_the_perfect_film_eV": {"edge": {"r²SCAN, whole hole": -0.2, "r²SCAN, half a hole": 0.09, "LAK, whole hole": -0.3}, "mean energy": {"r²SCAN, whole hole": 0.05, "r²SCAN, half a hole": 0.07, "LAK, whole hole": 0.03}}, "run_times": ["r²SCAN ground state, with core levels and field gradients, in VASP, 2 runs (167 to 168 atoms): 541 to 617 s each on 16 vCPUs (AMD EPYC).", "r²SCAN single point with a core hole, and its absorption at that density, in VASP, 2 runs (167 to 168 atoms): 1,383 to 2,036 s each on 16 vCPUs (AMD EPYC, Intel Xeon).", "r²SCAN single point with half a core hole, and its absorption at that density, in VASP, 2 runs (167 to 168 atoms): 1,715 to 2,686 s each on 16 vCPUs (AMD EPYC, Intel Xeon).", "LAK single point with a core hole, and its absorption at that density, in VASP, 2 runs (167 to 168 atoms): 2,014 to 2,211 s each on 16 vCPUs (Intel Xeon).", "LAK ground state, with core levels and field gradients, in VASP, 2 runs (167 to 168 atoms): 879 to 973 s each on 16 vCPUs (AMD EPYC)."]}